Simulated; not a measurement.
{"formula": "K2CeYSe4", "space_group": "P2/m", "property": "magnetic ground state among collinear orders", "method": {"name": "r²SCAN+rVV10", "program": "dft", "known_error": "On compounds of Ce, Yb and the actinides in our tests, it told rightly whether a magnet has a net moment or is an antiferromagnet in 29 of 41, and gave moments to 30 of 43 that have no magnetic order. Its competing phases and elements may have used any of our builds. Put on one zero, their energies agreed within 0.13 meV per atom in nine of ten, but about one magnetic run in fifty ended in another state."}, "notes": ["The moments are spins alone, and a site's is that within a sphere whose radius is about 0.4 of its atom's shortest bond.", "r²SCAN leaves the 4f electron of trivalent Ce at the Fermi level, which can make an insulator a metal. A partly filled 4f shell has several states in r²SCAN, and a calculation can end in one that is up to 0.1 eV per atom above the lowest.", "The moment on Ce is the spin alone, without the orbital moment, which opposes the spin and is usually larger."], "caution": "Some of these results are doubtful; see the notes after them.", "structure": {"cell": {"a": 7.403, "b": 4.272, "c": 7.942, "beta": 108.06}, "sites": [["K", "1a", 0, 0, 0], ["K", "1e", 0.5, 0.5, 0], ["Ce", "1f", 0, 0.5, 0.5], ["Y", "1g", 0.5, 0, 0.5], ["Se", "2m", 0.2462, 0, 0.7125], ["Se", "2n", 0.2716, 0.5, 0.2909]], "relaxed_in": "r²SCAN+rVV10", "starting_structure": "a calculated one from the Alexandria database"}, "values": {"magnetic_order": "ferromagnetic", "kind_of_order_is_decided_in_this_method": false, "net_moment_μB_per_formula_unit": 1.0, "magnetisation_T": 0.049, "site_moments_μB": {"Ce": 1.01}, "list_of_orders": [{"order": "spins opposed in all of the Ce–Ce pairs at 4.27 Å, none at 7.40 Å and all at 7.94 Å", "energy_meV_per_magnetic_atom": -0.4}, {"order": "spins opposed in all of the Ce–Ce pairs at 4.27 Å, none at 7.40 Å and none at 7.94 Å", "energy_meV_per_magnetic_atom": -0.3}, {"order": "spins opposed in all of the Ce–Ce pairs at 4.27 Å, all at 7.40 Å and none at 7.94 Å", "energy_meV_per_magnetic_atom": -0.2}, {"order": "spins opposed in all of the Ce–Ce pairs at 4.27 Å, all at 7.40 Å and all at 7.94 Å", "energy_meV_per_magnetic_atom": -0.1}, {"order": "parallel spins", "energy_meV_per_magnetic_atom": 0}]}, "ground_state": {"method": "r²SCAN+rVV10", "program": "dft", "energy_above_hull_meV_per_atom": 6}, "notes_on_the_results": {"notes": ["By their coarse meshes of k-points, the list's energies can be several meV off.", "The lowest orders that were compared lie within 1 meV per magnetic atom of each other, so in this method the crystal would order only below about 10 K, if at all, unless other pairs of spins couple more strongly.", "The magnetic order is undecided, since the lowest states are too close to rank with confidence. One of them has opposed spins and no net moment, and the values are for another.", "No state is clearly lower than this one, of those found from nine collinear starts. The list's distances and energies, per Ce, are from rougher runs with fewer k-points, on the structure relaxed from parallel spins. With the full k-points, and relaxed only where that promised a gain, the best other state lies 0.3 meV per Ce lower. That is so slight that parallel spins are shown by convention. The gap depends on the order: in r²SCAN+rVV10 and on the same k-points, another state, with opposed spins and no net moment, has a gap that is 0.07 eV wider. The list leaves out further states, from −0.1 up.", "Beside the open 4f shell of trivalent Ce, the gap in r²SCAN+rVV10 usually opens at the 4f levels, and one of this size was typically a third of HSE06's in our tests."]}}